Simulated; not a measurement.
{"material": "amorphous SiO₂/largely crystalline HfO₂ with an oxide layer of 75% Dy and 25% Na", "family": "dipole layers between amorphous silica and largely crystalline hafnia", "design": {"dopant": "Na", "codopant": "Dy", "share": 75}, "added_cations_1e14_per_cm2": {"Dy": 5.44, "Na": 1.81}, "method": "Learned potentials made this structure. NEP89 quenched the two films, and PET-MAD relaxed them, and then, with every mass set to 25 u, melted the middle of the stack at 5000 K, held it at 3200 K for 4.5 ps, cooled it to 1400 K in 9 ps and then to 100 K, and relaxed it. r²SCAN in our DFT code at 500 eV (PAW, Γ point, dipole correction) then relaxed it for up to 12 steps, towards 0.12 eV/Å. Atoms tagged 0 stayed where the potentials put them, and those tagged 2 moved as one body. The undoped stacks' and crystalline oxides' values were calculated beforehand in our DFT code, with the same PAW files. A threshold shift is the vacuum step of a blank, which is the same stack with a layer of HfO₂, less this stack's. The learned potential is poor for open 4f shells, so it melted Y in place of Dy, and only the DFT relaxation tells the two apart. There Dy is trivalent, with its 4f electrons held in the core, so their levels are left out of the gap.", "check_against_measurements": "This method missed its check: for six elements, differences between mean shifts were 0.32 V off, where 0.25 was allowed and predicting no change gives 0.44. That supports a large change's direction, and not its size. The other quantities are unchecked. Measured with Dy alone, in other stacks: about −0.25 V from a 1 nm cap, of which an unknown share reached the interface (Van Elshocht et al., Journal of Vacuum Science and Technology B 27, 209, 2009). No measured shift was compared for Na.", "limits": "There is no silicon channel, gate metal or fixed charge, and the layer was put at the interface by hand. The potentials have no explicit long-range electrostatics. PET-MAD's energies favour large dipoles more than r²SCAN's do, so it probably exaggerates differences between layers. The slab's free faces can set its gap. The melt's height is fixed by an assumed volume for each oxide, which the added thickness mostly repeats.", "note": "This is one small glass. Its step scatters from glass to glass by 0.6 to 1.2 V, depending on the layer, so only the mean of many is a prediction. A state's shares are as our DFT code divides it among the atoms, and another division would give other shares.", "caution": "Some of these results are doubtful; see the notes after them.", "zero_of_the_shifts": "The blank only adds HfO₂ to HfO₂, which should shift nothing, yet its vacuum step lies 0.26 ± 0.05 V from that of the stack with no layer, for an unknown cause. So the zero of these shifts is unsure by about that much, and those from the blank were mostly more negative than the measured ones.", "threshold_shift_of_all_cells_V": {"mean": -0.84, "standard_error": 0.089, "cells": 127, "mean_from_the_stack_with_no_layer": -0.579}, "r2SCAN": {"vacuum_step_hafnia_less_silica_eV": -1.676, "slab_gap_eV": 3.759, "highest_filled_state_shares": {"Si": 0.04, "O": 0.94, "Hf": 0.0, "Dy": 0.0, "Na": 0.02}, "lowest_empty_state_shares": {"Si": 0.0, "O": 0.39, "Hf": 0.61, "Dy": 0.0, "Na": 0.0}, "threshold_shift_V": -0.299, "largest_force_left_eV_per_angstrom": 0.109, "dopants": {"Dy": {"effective_coordination_number": 5.61, "oxygen_bond_angstrom": 2.264, "share_of_its_oxygens_on_Si": 0.41, "share_of_its_oxygens_on_Hf": 0.66}, "Na": {"effective_coordination_number": 3.15, "oxygen_bond_angstrom": 2.327, "share_of_its_oxygens_on_Si": 0.83, "share_of_its_oxygens_on_Hf": 0.17}}, "Si_O_Si_bridges": 42, "oxygens_on_one_Si": 12, "O_O_bonds": 0}, "structure_from_the_learned_potentials": {"cell_angstrom": [10.5, 10.5, 29.0], "elements": "Si Si O O O Si O Si Si O O Si O O Si O O O O O O Si O O Si Si Si Si O O O Si O O O O Si O Si O O O O O Si O O O Si O O Si O Si O O Si O O O Si O Si O O O O O Si O Si O O O O Hf O Hf O Hf O O Hf O Hf Hf O O Hf O O O Hf O Hf O Hf O O O Hf O Hf O Hf Hf O Hf O O O O O O O O O O O O Hf O O O O Hf Hf O O Hf O O O Hf Hf Hf O Hf O O Hf O O O Dy Dy O Na O O O Dy O O O Dy Dy O O Na Dy O", "tags": "011011000100011110110110101111011001110111111100100100111010000011000100212111112222122221121212211111221112212111212121221212121222212221112211111111111111111111", "positions_angstrom": [[5.265, 9.789, 6.212], [7.586, 5.772, 9.278], [9.588, 9.418, 14.168], [4.364, 3.748, 6.617], [8.567, 5.096, 10.393], [1.727, 5.759, 12.255], [2.082, 4.79, 7.268], [4.171, 7.804, 8.226], [0.012, 1.104, 6.939], [4.916, 7.956, 12.316], [4.382, 6.175, 7.945], [0.307, 8.926, 5.948], [2.952, 1.602, 7.422], [0.702, 0.558, 11.504], [7.803, 8.34, 10.688], [6.041, 1.209, 11.895], [7.239, 2.961, 13.454], [5.263, 8.869, 7.59], [10.078, 2.959, 10.948], [7.103, 9.788, 10.413], [6.665, 4.502, 8.738], [3.678, 7.972, 11.36], [1.806, 2.934, 9.158], [0.81, 10.486, 6.051], [2.304, 0.329, 11.421], [8.231, 9.89, 6.184], [8.131, 8.739, 13.837], [6.016, 2.781, 12.457], [2.949, 1.558, 12.259], [2.794, 0.519, 9.882], [0.596, 0.721, 8.437], [7.316, 0.79, 10.951], [10.258, 2.106, 13.479], [3.448, 6.298, 5.576], [4.139, 8.991, 5.286], [8.109, 8.19, 12.245], [0.049, 5.994, 16.421], [5.0, 1.918, 16.14], [2.056, 1.378, 8.755], [2.829, 6.574, 11.39], [6.912, 7.022, 10.159], [7.311, 7.119, 18.004], [4.657, 3.226, 13.188], [7.475, 1.938, 9.796], [10.062, 4.466, 10.353], [0.035, 7.632, 16.317], [1.498, 8.148, 5.156], [10.365, 4.466, 8.744], [10.118, 1.686, 11.929], [6.758, 9.815, 5.526], [2.825, 8.132, 7.367], [6.356, 3.118, 9.543], [8.307, 6.558, 8.037], [2.994, 7.885, 5.759], [4.003, 8.161, 9.768], [2.586, 2.57, 14.648], [3.084, 2.916, 13.162], [8.932, 0.849, 6.576], [9.175, 8.27, 9.794], [9.318, 9.075, 5.258], [3.603, 5.219, 6.837], [0.397, 2.699, 6.829], [4.455, 2.186, 7.224], [5.073, 0.924, 6.387], [5.967, 3.641, 11.043], [0.517, 5.415, 11.215], [5.297, 2.321, 8.623], [10.45, 8.149, 7.366], [1.056, 3.74, 7.937], [2.248, 4.243, 12.72], [9.045, 8.014, 8.195], [8.076, 9.159, 7.617], [2.036, 5.627, 23.784], [3.488, 10.13, 17.811], [9.032, 5.627, 23.78], [7.336, 5.771, 19.671], [9.613, 5.826, 17.782], [3.647, 6.164, 16.575], [3.613, 7.273, 18.447], [7.43, 0.478, 19.594], [9.025, 2.818, 23.84], [2.031, 0.376, 23.79], [0.283, 1.668, 23.418], [0.287, 0.415, 21.834], [0.066, 5.608, 19.687], [9.038, 9.506, 22.32], [9.037, 0.378, 23.792], [0.282, 3.141, 22.032], [3.784, 6.917, 23.416], [5.541, 4.533, 20.174], [5.283, 7.457, 16.518], [5.534, 8.067, 23.843], [5.407, 3.247, 17.541], [5.529, 0.376, 23.776], [1.996, 8.576, 17.923], [7.292, 0.41, 21.834], [2.035, 4.254, 22.313], [8.833, 4.385, 20.17], [3.764, 4.656, 18.094], [8.668, 0.896, 11.876], [3.183, 1.098, 16.088], [6.792, 2.011, 18.49], [9.029, 4.252, 22.314], [7.27, 5.663, 21.834], [4.023, 5.8, 19.829], [3.639, 0.489, 19.683], [0.945, 7.28, 19.002], [5.527, 4.256, 22.317], [2.036, 2.819, 23.841], [1.582, 5.306, 16.469], [2.034, 8.069, 23.842], [7.305, 9.645, 18.132], [2.111, 9.643, 20.111], [0.406, 9.863, 18.009], [7.288, 8.387, 22.031], [2.14, 4.781, 20.168], [5.529, 5.625, 23.795], [4.07, 2.213, 18.735], [3.772, 0.408, 21.829], [9.718, 5.083, 15.375], [5.535, 9.498, 22.313], [5.526, 2.817, 23.841], [5.456, 9.997, 19.996], [3.785, 8.383, 22.023], [7.042, 4.545, 17.861], [3.779, 1.667, 23.41], [2.188, 3.27, 18.618], [3.781, 3.131, 22.015], [2.606, 10.232, 14.866], [7.283, 6.916, 23.418], [0.287, 8.387, 22.021], [0.288, 5.664, 21.829], [7.276, 3.137, 22.022], [0.276, 0.4, 19.722], [0.287, 6.92, 23.412], [2.036, 9.505, 22.315], [3.788, 5.66, 21.832], [5.717, 8.346, 18.273], [1.863, 1.714, 19.857], [7.104, 9.972, 14.076], [7.28, 1.67, 23.412], [9.039, 8.067, 23.844], [1.741, 2.178, 16.98], [8.965, 6.91, 20.044], [9.251, 8.217, 18.3], [8.321, 1.27, 14.384], [9.099, 9.679, 20.186], [6.455, 6.396, 12.527], [2.704, 9.309, 11.851], [2.57, 7.833, 16.146], [9.226, 2.271, 16.105], [0.503, 3.264, 15.265], [9.205, 1.558, 19.413], [5.114, 4.868, 15.961], [7.692, 7.387, 14.603], [7.031, 6.026, 16.08], [8.802, 3.188, 18.046], [0.33, 3.834, 18.615], [5.667, 7.103, 19.893], [4.922, 9.792, 13.546], [1.128, 8.573, 14.5], [1.314, 6.673, 13.494]]}, "structure_after_r2SCAN": {"cell_angstrom": [10.5, 10.5, 29.0], "elements": "Si Si O O O Si O Si Si O O Si O O Si O O O O O O Si O O Si Si Si Si O O O Si O O O O Si O Si O O O O O Si O O O Si O O Si O Si O O Si O O O Si O Si O O O O O Si O Si O O O O Hf O Hf O Hf O O Hf O Hf Hf O O Hf O O O Hf O Hf O Hf O O O Hf O Hf O Hf Hf O Hf O O O O O O O O O O O O Hf O O O O Hf Hf O O Hf O O O Hf Hf Hf O Hf O O Hf O O O Dy Dy O Na O O O Dy O O O Dy Dy O O Na Dy O", "tags": "011011000100011110110110101111011001110111111100100100111010000011000100212111112222122221121212211111221112212111212121221212121222212221112211111111111111111111", "positions_angstrom": [[5.265, 9.789, 6.212], [7.582, 5.761, 9.26], [9.425, 9.218, 14.153], [4.364, 3.748, 6.617], [8.538, 5.064, 10.382], [1.721, 5.597, 12.217], [2.082, 4.79, 7.268], [4.171, 7.804, 8.226], [0.012, 1.104, 6.939], [4.804, 7.787, 12.345], [4.382, 6.175, 7.945], [0.307, 8.926, 5.948], [2.952, 1.602, 7.422], [0.664, 0.475, 11.406], [7.744, 8.298, 10.66], [5.998, 1.135, 11.822], [7.189, 2.831, 13.426], [5.263, 8.869, 7.59], [10.008, 2.872, 10.895], [7.036, 9.73, 10.345], [6.665, 4.502, 8.738], [3.608, 7.851, 11.336], [1.808, 2.933, 9.16], [0.81, 10.486, 6.051], [2.264, 0.213, 11.37], [8.231, 9.89, 6.184], [7.958, 8.556, 13.833], [5.963, 2.68, 12.433], [2.919, 1.381, 12.274], [2.797, 0.491, 9.858], [0.596, 0.721, 8.437], [7.266, 0.731, 10.873], [10.186, 1.941, 13.412], [3.448, 6.298, 5.576], [4.139, 8.991, 5.286], [7.983, 8.093, 12.22], [-0.215, 5.748, 16.332], [4.776, 1.637, 16.129], [2.056, 1.378, 8.755], [2.756, 6.454, 11.308], [6.865, 6.987, 10.116], [7.024, 6.82, 17.926], [4.602, 3.067, 13.188], [7.461, 1.921, 9.77], [10.016, 4.396, 10.34], [-0.204, 7.384, 16.256], [1.498, 8.148, 5.156], [10.365, 4.466, 8.744], [10.065, 1.577, 11.85], [6.758, 9.815, 5.526], [2.825, 8.132, 7.367], [6.351, 3.116, 9.54], [8.307, 6.558, 8.037], [2.994, 7.885, 5.759], [4.01, 8.113, 9.774], [2.456, 2.413, 14.615], [3.028, 2.753, 13.15], [8.932, 0.849, 6.576], [9.144, 8.25, 9.804], [9.318, 9.075, 5.258], [3.603, 5.219, 6.837], [0.397, 2.699, 6.829], [4.455, 2.186, 7.224], [5.073, 0.924, 6.387], [5.937, 3.6, 11.05], [0.45, 5.309, 11.25], [5.297, 2.321, 8.623], [10.45, 8.149, 7.366], [1.056, 3.74, 7.937], [2.249, 4.075, 12.611], [9.045, 8.014, 8.195], [8.076, 9.159, 7.617], [1.728, 5.285, 23.696], [3.188, 9.866, 17.732], [8.723, 5.284, 23.692], [7.045, 5.457, 19.58], [9.338, 5.558, 17.683], [3.36, 5.89, 16.49], [3.332, 6.985, 18.386], [7.137, 0.166, 19.514], [8.717, 2.475, 23.752], [1.722, 0.034, 23.702], [-0.026, 1.326, 23.33], [-0.022, 0.072, 21.746], [-0.228, 5.293, 19.597], [8.73, 9.164, 22.232], [8.728, 0.036, 23.704], [-0.026, 2.799, 21.944], [3.476, 6.574, 23.328], [5.234, 4.202, 20.074], [5.008, 7.188, 16.439], [5.225, 7.724, 23.755], [5.135, 2.979, 17.52], [5.221, 0.034, 23.688], [1.706, 8.292, 17.886], [6.983, 0.067, 21.746], [1.726, 3.912, 22.224], [8.542, 4.062, 20.077], [3.464, 4.368, 18.015], [8.622, 0.772, 11.796], [2.961, 0.848, 16.02], [6.508, 1.725, 18.456], [8.721, 3.91, 22.226], [6.961, 5.321, 21.746], [3.728, 5.49, 19.747], [3.342, 0.188, 19.601], [0.652, 6.972, 18.941], [5.218, 3.914, 22.228], [1.728, 2.476, 23.753], [1.318, 5.065, 16.404], [1.726, 7.726, 23.754], [7.022, 9.344, 18.056], [1.816, 9.321, 20.023], [0.113, 9.57, 17.929], [6.98, 8.045, 21.943], [1.84, 4.458, 20.093], [5.221, 5.282, 23.706], [3.787, 1.928, 18.706], [3.463, 0.065, 21.741], [9.497, 4.85, 15.258], [5.226, 9.156, 22.225], [5.218, 2.474, 23.753], [5.156, 9.671, 19.911], [3.476, 8.041, 21.935], [6.781, 4.258, 17.773], [3.47, 1.325, 23.322], [1.901, 2.962, 18.556], [3.472, 2.789, 21.927], [2.423, 10.003, 14.775], [6.975, 6.574, 23.33], [-0.022, 8.045, 21.933], [-0.02, 5.322, 21.741], [6.968, 2.794, 21.933], [-0.031, 0.084, 19.641], [-0.022, 6.578, 23.324], [1.727, 9.162, 22.226], [3.48, 5.318, 21.744], [5.438, 8.042, 18.204], [1.558, 1.394, 19.773], [6.945, 9.796, 14.084], [6.971, 1.328, 23.324], [8.73, 7.724, 23.756], [1.499, 1.907, 16.892], [8.67, 6.592, 19.964], [8.964, 7.908, 18.221], [8.226, 1.062, 14.265], [8.804, 9.353, 20.1], [6.396, 6.259, 12.399], [2.624, 9.18, 11.771], [2.325, 7.603, 16.109], [9.057, 2.018, 16.023], [0.32, 3.054, 15.228], [8.91, 1.235, 19.313], [4.843, 4.609, 15.917], [7.498, 7.187, 14.557], [6.751, 5.771, 15.991], [8.521, 2.872, 17.951], [0.043, 3.535, 18.502], [5.378, 6.775, 19.816], [4.756, 9.564, 13.633], [0.956, 8.342, 14.467], [1.353, 6.456, 13.51]]}, "notes_on_the_results": {"known_limit": "Where our DFT code holds a lanthanide's 4f shell in the core, it uses pslibrary's PAW files with an added f projector. That projector was set by agreement with VASP, so a repeat in VASP isn't wholly independent. "}, "run_times": ["melt and quench of 2 cells with the learned potential PET-MAD, 64 runs (162 atoms): 2,286 to 7,151 s each on 4 vCPUs (AMD EPYC, Intel Xeon).", "r²SCAN relaxation in our DFT code, 127 runs (162 atoms): 120 to 1,140 s each on 16 vCPUs (AMD EPYC, Intel Xeon).", "HSE06 single point in our DFT code, 4 runs (162 atoms): 818 to 1,476 s each on 16 vCPUs (Intel Xeon)."]}